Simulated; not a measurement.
{"formula": "Nd2Zr2O7", "space_group": "Fd-3m", "property": "lattice thermal conductivity", "of": {"temperature_K": 300}, "method": {"name": "the phonons' Boltzmann equation with three-phonon, four-phonon and isotope scattering, and wave-like tunnelling between branches, on forces from r²SCAN", "program": "Our DFT code, phono3py 4.13 and FourPhonon 1.3, with our own scripts for the force constants", "known_error": "In our test of r²SCAN near 300 K on 7 crystals with such strongly damped phonons, it was typically a factor of 1.4 from the measured value, and mostly too low."}, "notes": ["The conductivity is a mean over directions, for the perfect lattice as it is at 0 K, whether or not that survives to this temperature.", "The force constants were fitted to the forces in 32 randomly displaced supercells, with Born charges found by perturbation theory in our DFT code with r²SCAN.", "The strongest bonds set the cubic forces' share, which says little of a loosely held atom.", "The carriers' medians are weighted by the heat that each mode carries, and that of the free path needn't be the product of the other two. These medians follow whichever modes still carry the heat, so more scattering can raise them.", "Branches are counted from the lowest at each wavevector.", "The phonons' mesh has 343 wavevectors, and a listed mode's share of the heat is that of all its equivalent wavevectors together. The modes nearest Γ also stand for the longer waves that the mesh misses, so their shares, and those of the lowest frequencies, depend on the mesh.", "Tunnelling between branches is in the conductivity, and is left out of the shares of the heat and of the medians.", "The 4f levels of Nd, which scatter phonons and hold heat in a real crystal, are left out.", "Wavevectors q are in the reciprocal axes of the conventional cell.", "Our tests of these vibrations against measurement had no crystal with a partly filled 4f shell in the core.", "The remaining notes are on the crystal's structure and ground state.", "Nd is calculated as trivalent, with its 4f electrons held in the core, so their moment and levels are left out. Its PAW file is pslibrary's, regenerated with an added f projector that was set by agreement with VASP.", "The gap in r²SCAN is usually too narrow, but the 4f levels that are left out, above all Pr's and Tb's, can really lie inside a wide gap, and make the real one narrower still."], "caution": "Some of these results are doubtful; see the notes after them.", "values": {"conductivity_W_per_m_K": 1.7, "isotopically_pure_conductivity_W_per_m_K": 1.8, "conductivity_in_100_nm_grains_W_per_m_K": 1.4, "frequency_below_which_heat_is_carried_in_100_nm_grains_cm-1": {"50%": 59, "90%": 278}, "percent_of_heat_by_the_lowest_three_branches_in_100_nm_grains": 33, "lattice_thermal_diffusivity_mm2_per_s": 0.73, "isochoric_heat_capacity_MJ_per_m3_K": 2.38, "heat_carriers": {"median_free_path_nm": 25, "median_speed_km_per_s": 3.4, "median_lifetime_ps": 5.5, "percent_of_heat_capacity_that_carries_half_the_heat": 0.2}, "frequency_below_which_heat_is_carried_cm-1": {"50%": 52, "90%": 258}, "percent_of_heat_by_frequency_cm-1": {"0 to 50": 38, "50 to 100": 35, "100 to 150": 6, "150 to 200": 7, "200 to 250": 3, "250 to 300": 5, "300 to 350": 2, "over 350": 5}, "percent_of_heat_by_branch": {"1": 19, "2": 22, "3": 2, "4": 1, "5": 1, "6": 24, "7 to 66": 31}, "modes_that_carry_the_most_heat": [{"branch": 1, "at": "q = (1/7, 1/7, 1/7)", "equivalent_wavevectors": 8, "frequency_cm-1": 29, "speed_km_per_s": 3.4, "lifetime_ps": 24, "percent_of_heat": 13.8}, {"branch": 2, "at": "q = (1/7, 1/7, 1/7)", "equivalent_wavevectors": 8, "frequency_cm-1": 29, "speed_km_per_s": 3.4, "lifetime_ps": 24, "percent_of_heat": 13.8}, {"branch": 6, "at": "q = (1/7, 1/7, 1/7)", "equivalent_wavevectors": 8, "frequency_cm-1": 52, "speed_km_per_s": 6.4, "lifetime_ps": 6.3, "percent_of_heat": 12.7}, {"branch": 6, "at": "q = (2/7, 0, 0)", "equivalent_wavevectors": 6, "frequency_cm-1": 59, "speed_km_per_s": 6.0, "lifetime_ps": 6.8, "percent_of_heat": 8.4}, {"branch": 6, "at": "q = (2/7, 2/7, 0)", "equivalent_wavevectors": 12, "frequency_cm-1": 80, "speed_km_per_s": 5.3, "lifetime_ps": 1.8, "percent_of_heat": 2.9}, {"branch": 2, "at": "q = (2/7, 0, 0)", "equivalent_wavevectors": 6, "frequency_cm-1": 33, "speed_km_per_s": 3.4, "lifetime_ps": 7.4, "percent_of_heat": 2.9}, {"branch": 1, "at": "q = (2/7, 0, 0)", "equivalent_wavevectors": 6, "frequency_cm-1": 33, "speed_km_per_s": 3.4, "lifetime_ps": 7.4, "percent_of_heat": 2.9}, {"branch": 2, "at": "q = (2/7, 2/7, 0)", "equivalent_wavevectors": 12, "frequency_cm-1": 46, "speed_km_per_s": 3.1, "lifetime_ps": 5.0, "percent_of_heat": 2.7}], "heat_capacity_weighted_anharmonic_linewidth_percent_of_frequency": 7.7, "cubic_forces_at_classical_thermal_displacements_percent_of_harmonic": 14, "four_phonon_percent_of_heat_carrying_phonons_scattering": 14, "tunnelling_percent_of_conductivity": 33}, "measured": ["Measured: thermal conductivity 1.6 W/(m K)."], "structure": {"origin_choice": 2, "cell": {"a": 10.709}, "sites": [["Nd", "16c", 0, 0, 0], ["Zr", "16d", 0.5, 0.5, 0.5], ["O", "8a", 0.125, 0.125, 0.125], ["O", "48f", 0.4157, 0.125, 0.125]], "relaxed_in": "r²SCAN", "starting_structure": "a measured one from the Crystallography Open Database"}, "ground_state": {"method": "r²SCAN", "program": "our DFT code", "energy_above_hull_meV_per_atom": 0, "magnetic_order_without_4f_moments": "none"}, "notes_on_the_results": {"notes": ["The conductivity would be 13% higher without four-phonon scattering, and unchanged in the relaxation-time approximation.", "Our own correction for the longest sound waves, which phono3py's mesh samples poorly, gives 15% of the conductivity.", "The grains' walls are taken to scatter every phonon. The conductivity in grains includes 0.58 W/(m K) of tunnelling, which was calculated again with the walls' scattering added to the modes' widths.", "Tunnelling isn't calculated again for the mean values without four-phonon scattering and with one isotope of each element, but is held at 0.58 W/(m K).", "By the fitted force constants, the lowest optical mode at Γ is 45 cm⁻¹, with 99% of its kinetic energy on Nd; and the lowest mode of the waves that double the cell, at L, is 47 cm⁻¹, moving the atoms mostly across the wavevector, with 100% of its kinetic energy on Nd. A mode can be low because its atoms are heavy, so these shares needn't show which atom is held most loosely.", "At 300 K its phonons are strongly damped. Heat then also shifts their frequencies, which is left out, and can change the value by a third or more.", "A separate calculation of its harmonic spectrum, by frozen waves, found no imaginary mode at its own wavevectors.", "The remaining notes are on the crystal's structure and ground state.", "Learned potentials relaxed some other structures of this formula and put them higher, and DFT didn't calculate them, so one may still be lower."]}, "run_times": {"this_property": ["Drawing of randomly displaced supercells: 1 s on 4 vCPUs (Intel Xeon).", "Our DFT code, r²SCAN single point, 24 runs: from 11 s (110 atoms, 2 k-points) to 47 s (110 atoms, 2×2×2 k-mesh) on 16 vCPUs (AMD EPYC), summing to 6.7 min.", "Our DFT code, r²SCAN single point, 12 runs: from 25 s (66 atoms, 4 k-points) to 34 s (88 atoms, 2 k-points) on 4 vCPUs (AMD EPYC), summing to 6.0 min.", "Our DFT code, r²SCAN DFPT permittivity and Born charges with their ground state (22 atoms, 3×3×3 k-mesh, 4×4×4 k-mesh for the field's response in a reduced basis): 93 s on 16 vCPUs (Intel Xeon).", "phono3py and FourPhonon, phonon Boltzmann transport with three-phonon scattering and randomly sampled four-phonon processes, after a fit of force constants to given forces (22 atoms, 343 three-phonon q-points): 1.9 min on 16 vCPUs (AMD EPYC).", "Together these used 3.1 vCPU-hours."]}}